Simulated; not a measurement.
{"formula": "KFeIrO6", "space_group": "C2", "property": "Bader charges", "method": {"name": "r²SCAN+U (U = 2.5 eV on Fe), with Bader's analysis of the density", "program": "our DFT code", "known_error": "In our tests on over 100 crystals, our DFT code's and VASP's mean charges of an element differed by 0.01 e in the median, and by about 0.3 e at most, in perchlorates, where our DFT code's match a calculation with all the electrons."}, "notes": ["Sites are numbered by element in the order of the structure's list, and are given only where an element's atoms differ by 0.05 e or more.", "A Bader charge is not an oxidation state: in a salt it's usually smaller, and in an alloy it also counts how the atoms share the space.", "Our own script averages the atoms' charges, and gives any maximum of the density on a bond between two like atoms of a non-metal or metalloid to those atoms.", "The values leave out spin–orbit coupling.", "The remaining notes are on the crystal's structure and ground state.", "The magnetic orders were compared without spin–orbit coupling, which is strong on Ir, and can change which is lowest.", "r²SCAN+U can choose the wrong magnetic order, or give one to a crystal that really has none."], "caution": "The crystal's structure or ground state is in some doubt; see the notes after the results.", "values": {"mean_charges_e": {"K": 0.9, "Fe": 1.95, "Ir": 2.42, "O": -0.88}, "charges_of_unlike_sites_e": {"O1": -0.89, "O2": -0.82, "O3": -0.92}, "mean_basin_volumes_Å3": {"K": 20.7, "Fe": 7.1, "Ir": 10.5, "O": 15.5}}, "structure": {"cell": {"a": 5.319, "b": 8.621, "c": 5.859, "beta": 92.79}, "sites": [["K", "2a", 0, 0, 0], ["Fe", "2b", 0, 0.6808, 0.5], ["Ir", "2b", 0, 0.3378, 0.5], ["O", "4c", 0.1061, 0.5177, 0.6805], ["O", "4c", 0.184, 0.2187, 0.6977], ["O", "4c", 0.1958, 0.8222, 0.6684]], "relaxed_in": "r²SCAN+U (U = 2.5 eV on Fe)", "starting_structure": "a calculated one from the Alexandria database"}, "ground_state": {"method": "r²SCAN+U", "program": "our DFT code", "energy_above_hull_meV_per_atom": 107, "magnetic_order": "antiferromagnetic", "kind_of_order_is_decided_in_this_method": false}, "notes_on_the_results": {"notes": ["The basins leave out 2% of the cell, where the density is under 0.001 electrons per bohr³.", "The remaining notes are on the crystal's structure and ground state.", "The crystal's relaxation began in space group P312 with 9 atoms in the primitive cell, and didn't keep that symmetry.", "The magnetic order is undecided, since the lowest states are too close to rank with confidence.", "The crystal has moments on Ir, which has no U, and in our tests on such compounds the gap in r²SCAN+U was typically a third of HSE06's."]}, "run_times": {"this_property": ["Our DFT code, r²SCAN+U single point with Bader charges (18 atoms, 144 k-points, spin-polarised): 66 s on 16 vCPUs (Intel Xeon)."]}}